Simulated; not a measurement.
{"formula": "MoCrIr2", "space_group": "I4/mmm", "property": "relaxed structure and formation energy", "method": {"name": "r²SCAN", "program": "dft", "known_error": "On magnetic metals in our tests, it missed measured formation enthalpies by 0.08 eV per atom and volumes by 2% on average. Its competing phases and elements may have used any of our builds. Put on one zero, their energies agreed within 0.13 meV per atom in nine of ten, but about one magnetic run in fifty ended in another state."}, "notes": ["A learned potential took the relaxation's first steps, and DFT finished it. No distortion of lower symmetry was looked for, except any that an order of spins or orbitals brings, so the crystal may be unstable against one.", "The values with spin–orbit coupling rest on a further run, with no atom moved and the spins started along c. All the others leave it out.", "The hull is built from a list of measured and predicted phases of these elements, in the same method. Most of those were relaxed by a learned potential and then loosely by DFT, which in a few left the potential's cell as it was.", "In our tests the cohesive energies of 22 transition metals missed by 0.4 eV per atom on average, and a compound carries its elements' errors in proportion.", "The states at the Fermi level are averaged over about 0.1 eV.", "The formation energy is relative to bcc Mo, antiferromagnetic bcc Cr and fcc Ir.", "Our list of phases has no other structure of this formula, so none was compared.", "r²SCAN puts the magnetic metals Cr, Fe and Co too low in energy beside many of their compounds, so one that has been made can seem unstable, most of all where that element is among its competing phases. In our tests, the formation energies of CoSb, Co₂P, Zr₂Co, HfCo₂, FeGe, FeSi and Cr₃Si lay about 0.1 to 0.2 eV per atom above measured ones, but those of Pt's alloys with Cr or Fe (CrPt₃, FePt, FePt₃ and Fe₃Pt) lay about as far below.", "r²SCAN can give a metal moments that are too large, or that the real one lacks, and can choose the wrong order."], "values": {"formation_energy_eV_per_atom": -0.235, "energy_above_hull_meV_per_atom": 60, "cohesive_energy_eV_per_atom": 6.08, "band_gap_eV": 0.0, "states_at_fermi_level_per_eV_per_atom": 0.74, "unenhanced_sommerfeld_coefficient_mJ_per_K2_per_mol_of_atoms": 1.75, "density_g_per_cm3": 15.62, "volume_Å3_per_atom": 14.15, "magnetic_order": "antiferromagnetic", "kind_of_order_is_decided_in_this_method": true, "net_moment_μB_per_formula_unit": 0.0, "formation_energy_with_spin_orbit_eV_per_atom": -0.234, "band_gap_with_spin_orbit_eV": 0.0, "states_at_fermi_level_with_spin_orbit_per_eV_per_atom": 0.75, "dimensions_of_bonding": 3, "is_polar": false, "nearest_neighbours_Å": {"Cr–Ir": 2.71, "Mo–Ir": 2.71}, "neighbours": {"Mo": "8 Ir at 2.71 Å and 4 Cr at 2.73 Å [cuboctahedron]", "Cr": "8 Ir at 2.71 Å and 4 Mo at 2.73 Å [cuboctahedron]", "Ir": "4 Mo at 2.71 Å, 4 Cr at 2.71 Å and 4 Ir at 2.73 Å [cuboctahedron]"}, "shortest_distances_of_other_pairs_Å": {"Mo–Mo": 3.86, "Cr–Cr": 3.86}, "lowest_mixture_of_other_formulas": [{"formula": "CrIr", "space_group": "Pmma", "share_of_atoms": 0.5, "formation_energy_eV_per_atom": -0.249, "structure_is_by_analogy": true}, {"formula": "MoIr", "space_group": "Pmma", "share_of_atoms": 0.5, "formation_energy_eV_per_atom": -0.34, "structure_is_from": "the Materials Project"}], "energy_above_that_mixture_meV_per_atom": 60}, "structure": {"cell": {"a": 3.861, "c": 7.591}, "sites": [["Mo", "2a", 0, 0, 0], ["Cr", "2b", 0, 0, 0.5], ["Ir", "4d", 0, 0.5, 0.25]], "relaxed_in": "r²SCAN", "before_relaxation": {"source": "a calculated one from the Alexandria database", "space_group": "I4/mmm", "cell": {"a": 3.845, "c": 7.674}, "sites": [["Mo", "2a", 0, 0, 0], ["Cr", "2b", 0, 0, 0.5], ["Ir", "4d", 0, 0.5, 0.25]]}}, "run_times": {"relaxation_and_ground_state": ["The learned potential PET-OMat, first guess at the structure, which DFT may not use (4 atoms): 8 s on 4 vCPUs (AMD EPYC).", "r²SCAN single point, 5 runs (4 atoms, spin-polarised): from 4 s (147 k-points) to 16 s (864 k-points, light settings) on 4 vCPUs, summing to 54 s.", "r²SCAN relaxation, 3 runs (4 atoms, spin-polarised): from 9 s (800 k-points, 6 steps) to 15 s (600 k-points, 7 steps) on 4 vCPUs, summing to 37 s.", "r²SCAN relaxation, 7 runs (spin-polarised): from 10 s (8 atoms, 384 k-points, 5 steps) to 31 s (8 atoms, 400 k-points, 5 steps) on 16 vCPUs (Intel Xeon), summing to 2.3 min.", "r²SCAN single point, 11 runs: from 3 s (4 atoms, 147 k-points, spin-polarised) to 17 s (8 atoms, 432 k-points, spin-polarised, light settings) on 4 vCPUs, summing to 88 s.", "r²SCAN single point, 3 runs (spin-polarised, light settings): from 13 s (8 atoms, 500 k-points) to 21 s (16 atoms, 256 k-points) on 16 vCPUs (Intel Xeon), summing to 50 s.", "r²SCAN single point with band energies (8 atoms, 810 k-points, bands at 175 k-points, spin-polarised): 23 s on 16 vCPUs (Intel Xeon).", "r²SCAN single point with density of states (8 atoms, 216 k-points, 1,728-point k-mesh for the density of states, spin-polarised): 17 s on 16 vCPUs (Intel Xeon).", "r²SCAN+SOC single point with density of states (8 atoms, 216 k-points, 1,728-point k-mesh for the density of states): 29 s on 16 vCPUs (Intel Xeon).", "Together these used 81 vCPU-minutes."]}}